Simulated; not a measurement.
{"material": "amorphous Ti₀.₉Al₀.₁O₁.₉₅ on GaN", "family": "amorphous insulators on GaN and silicon carbide", "design": {"channel": "GaN", "host": "Ti", "guest": "Al", "share": 0.1, "nitrogen": 0}, "what": "one periodic stack of amorphous Ti₀.₉Al₀.₁O₁.₉₅ and GaN(0001), with two interfaces", "formula": "Al4Ga120Ti34H18N120O83", "method": "Quenched from the melt with the learned potential PET-MAD, and partly relaxed in r²SCAN with the channel's inner planes held. The barriers use this stack's line-up, HSE06 edges for the channel, and dielectric-dependent PBE0 edges for the vibrating glass. The channel is two mirrored halves, whose backs are capped with hydrogen and face each other across a gap.", "check_against_measurements": {"summary": "Barriers for holes were compared with 18 photoemission values from three groups, mostly of simple oxides on GaN. A change of insulator within one group's values was 0.63 eV off, against 1.03 eV for predicting no change, but among the metal oxides alone it was hardly better than predicting no change. Barriers for electrons failed the same check (1.6 eV off, no better than no change), and oxynitrides, the interface's own dipole and the other properties are unchecked.", "properties": {"barrier for holes": {"bar": "missed, with an error in a change of 0.63 eV, where 0.5 was allowed and predicting no change gives 1.03", "least_change_taken_as_resolved": "0.65 eV"}}, "failed": {"barrier for electrons": "an error in a change of 1.63 eV, against a bar of 0.50 and 1.60 for predicting no change"}}, "known_limit": "Against 12 measured cases on GaN and SiC, ten of this method's conduction edges were within about 0.8 eV, as often high as low. MgO's was about 3 eV too low, and that of an oxide of Al and Ti 1.5 eV too high. So a change in the barrier for electrons between insulators was no better than predicting none.", "caveats": ["By our own rule, a cell is partly crystallised if its cations' strongest Bragg peak is over half a perfect crystal's. Glassy ones have 0.15 to 0.4 of it, and some lie between.", "The hybrid's gaps of these glasses can miss those of real films by about 2 eV either way. Silica's is 9.9 eV against a measured 8.9 (Afanas'ev and Stesmans, 2000), and MgO's barriers on GaN are 2.3 eV for holes and 0.1 for electrons, against a measured 1.2 and 2.8 (Supardan and colleagues, 2019)."], "why_null": "On GaN, this method put the conduction edge about 3 eV too low for MgO, and 1.5 eV too high for an oxide of Al and Ti, so it gives no barrier for electrons for insulators like those.", "against_photoemission": "This very pair wasn't compared. In the check's TiO₂ on GaN, the insulator's conduction edge over the channel's valence edge is 0.53 eV above one group's measured value, and the barrier for holes is 0.34 eV above one group's measured value. This design may miss by another amount.", "quench_ps": 14.1, "partly_crystallised": false, "strongest_bragg_peak_of_the_cations": 0.224, "barriers_ev": {"electrons": null, "holes": 1.105}, "r2scan_gap_at_one_k_point_ev": 2.218, "largest_force_left_ev_angstrom": 0.169, "structure_from_learned_potential": {"lattice_angstrom": [[9.567, 5.524, 0.0], [-9.567, 5.524, 0.0], [0.0, 0.0, 45.674]], "sites_fractional": [["Ga", 0.9938, 0.4946, 0.6146], ["Ga", 0.1661, 0.8332, 0.615], ["Ga", 0.9993, 0.0009, 0.614], ["Ga", 0.1663, 0.3321, 0.6141], ["Ga", 0.3298, 0.6617, 0.6136], ["Ga", 0.3297, 0.1668, 0.6126], ["Ga", 0.501, 0.4967, 0.615], ["Ga", 0.6607, 0.8285, 0.6138], ["Ga", 0.4964, 0.9939, 0.6132], ["Ga", 0.6633, 0.3269, 0.6125], ["Ga", 0.8305, 0.6652, 0.6181], ["Ga", 0.8282, 0.161, 0.6122], ["N", 0.1616, 0.6632, 0.6011], ["N", 0.3314, 0.9994, 0.6003], ["N", 0.1641, 0.1661, 0.5989], ["N", 0.335, 0.4978, 0.6001], ["N", 0.4948, 0.8281, 0.5989], ["N", 0.4985, 0.3309, 0.599], ["N", 0.6672, 0.6641, 0.6011], ["N", 0.8296, 0.9933, 0.6], ["N", 0.6615, 0.161, 0.5983], ["N", 0.829, 0.4996, 0.6012], ["N", 0.9968, 0.8307, 0.6019], ["N", 0.9977, 0.3301, 0.6003], ["Ga", 0.166, 0.6663, 0.558], ["Ga", 0.3333, 0.0001, 0.5575], ["Ga", 0.1664, 0.1668, 0.557], ["Ga", 0.3343, 0.4997, 0.5576], ["Ga", 0.4996, 0.8327, 0.557], ["Ga", 0.4998, 0.3333, 0.5571], ["Ga", 0.6672, 0.666, 0.5583], ["Ga", 0.8328, 0.9986, 0.5574], ["Ga", 0.6656, 0.1659, 0.5566], ["Ga", 0.8327, 0.5008, 0.5581], ["Ga", 0.999, 0.8324, 0.5585], ["Ga", 0.0001, 0.3331, 0.5576], ["N", 0.0, 0.5, 0.5434], ["N", 0.1667, 0.8333, 0.5434], ["N", 0.0, 0.0, 0.5434], ["N", 0.1667, 0.3333, 0.5434], ["N", 0.3333, 0.6667, 0.5434], ["N", 0.3333, 0.1667, 0.5434], ["N", 0.5, 0.5, 0.5434], ["N", 0.6667, 0.8333, 0.5434], ["N", 0.5, 0.0, 0.5434], ["N", 0.6667, 0.3333, 0.5434], ["N", 0.8333, 0.6667, 0.5434], ["N", 0.8333, 0.1667, 0.5434], ["Ga", 0.0, 0.5, 0.5006], ["Ga", 0.1667, 0.8333, 0.5006], ["Ga", 0.0, 0.0, 0.5006], ["Ga", 0.1667, 0.3333, 0.5006], ["Ga", 0.3333, 0.6667, 0.5006], ["Ga", 0.3333, 0.1667, 0.5006], ["Ga", 0.5, 0.5, 0.5006], ["Ga", 0.6667, 0.8333, 0.5006], ["Ga", 0.5, 0.0, 0.5006], ["Ga", 0.6667, 0.3333, 0.5006], ["Ga", 0.8333, 0.6667, 0.5006], ["Ga", 0.8333, 0.1667, 0.5006], ["N", 0.1667, 0.6667, 0.4866], ["N", 0.3333, 1.0, 0.4866], ["N", 0.1667, 0.1667, 0.4866], ["N", 0.3333, 0.5, 0.4866], ["N", 0.5, 0.8333, 0.4866], ["N", 0.5, 0.3333, 0.4866], ["N", 0.6667, 0.6667, 0.4866], ["N", 0.8333, 1.0, 0.4866], ["N", 0.6667, 0.1667, 0.4866], ["N", 0.8333, 0.5, 0.4866], ["N", 0.0, 0.8333, 0.4866], ["N", 1.0, 0.3333, 0.4866], ["Ga", 0.1667, 0.6667, 0.4437], ["Ga", 0.3333, 1.0, 0.4437], ["Ga", 0.1667, 0.1667, 0.4437], ["Ga", 0.3333, 0.5, 0.4437], ["Ga", 0.5, 0.8333, 0.4437], ["Ga", 0.5, 0.3333, 0.4437], ["Ga", 0.6667, 0.6667, 0.4437], ["Ga", 0.8333, 1.0, 0.4437], ["Ga", 0.6667, 0.1667, 0.4437], ["Ga", 0.8333, 0.5, 0.4437], ["Ga", 0.0, 0.8333, 0.4437], ["Ga", 1.0, 0.3333, 0.4437], ["N", 0.0, 0.5, 0.4297], ["N", 0.1667, 0.8333, 0.4297], ["N", 0.0, 0.0, 0.4297], ["N", 0.1667, 0.3333, 0.4297], ["N", 0.3333, 0.6667, 0.4297], ["N", 0.3333, 0.1667, 0.4297], ["N", 0.5, 0.5, 0.4297], ["N", 0.6667, 0.8333, 0.4297], ["N", 0.5, 0.0, 0.4297], ["N", 0.6667, 0.3333, 0.4297], ["N", 0.8333, 0.6667, 0.4297], ["N", 0.8333, 0.1667, 0.4297], ["Ga", 0.0, 0.5, 0.3868], ["Ga", 0.1667, 0.8333, 0.3868], ["Ga", 0.0, 0.0, 0.3868], ["Ga", 0.1667, 0.3333, 0.3868], ["Ga", 0.3333, 0.6667, 0.3868], ["Ga", 0.3333, 0.1667, 0.3868], ["Ga", 0.5, 0.5, 0.3868], ["Ga", 0.6667, 0.8333, 0.3868], ["Ga", 0.5, 0.0, 0.3868], ["Ga", 0.6667, 0.3333, 0.3868], ["Ga", 0.8333, 0.6667, 0.3868], ["Ga", 0.8333, 0.1667, 0.3868], ["N", 0.1667, 0.6667, 0.3728], ["N", 0.3333, 1.0, 0.3728], ["N", 0.1667, 0.1667, 0.3728], ["N", 0.3333, 0.5, 0.3728], ["N", 0.5, 0.8333, 0.3728], ["N", 0.5, 0.3333, 0.3728], ["N", 0.6667, 0.6667, 0.3728], ["N", 0.8333, 1.0, 0.3728], ["N", 0.6667, 0.1667, 0.3728], ["N", 0.8333, 0.5, 0.3728], ["N", 0.0, 0.8333, 0.3728], ["N", 1.0, 0.3333, 0.3728], ["H", 0.3333, 1.0, 0.3505], ["H", 0.1667, 0.1667, 0.3505], ["H", 0.3333, 0.5, 0.3505], ["H", 0.5, 0.8333, 0.3505], ["H", 0.6667, 0.6667, 0.3505], ["H", 0.6667, 0.1667, 0.3505], ["H", 0.8333, 0.5, 0.3505], ["H", 0.0, 0.8333, 0.3505], ["H", 1.0, 0.3333, 0.3505], ["Ga", 0.9938, 0.4981, 0.9986], ["Ga", 0.1645, 0.8312, 0.001], ["Ga", 0.0019, 0.0044, 0.0022], ["Ga", 0.1691, 0.3415, 0.9964], ["Ga", 0.3356, 0.6688, 0.0007], ["Ga", 0.333, 0.1687, 0.999], ["Ga", 0.499, 0.5016, 0.0012], ["Ga", 0.6649, 0.8327, 0.002], ["Ga", 0.499, 0.9984, 0.9995], ["Ga", 0.6661, 0.3354, 0.0003], ["Ga", 0.8327, 0.6687, 0.0016], ["Ga", 0.8284, 0.166, 0.9977], ["N", 0.1634, 0.6616, 0.0137], ["N", 0.3323, 0.9999, 0.0129], ["N", 0.1687, 0.1747, 0.0129], ["N", 0.3326, 0.5007, 0.0144], ["N", 0.4996, 0.8342, 0.0152], ["N", 0.5001, 0.3335, 0.0147], ["N", 0.6663, 0.6676, 0.0149], ["N", 0.8321, 0.0043, 0.0141], ["N", 0.6654, 0.1676, 0.0134], ["N", 0.8316, 0.5012, 0.0145], ["N", 0.0008, 0.8361, 0.0152], ["N", 0.9959, 0.3315, 0.0116], ["Ga", 0.1661, 0.6654, 0.0565], ["Ga", 0.3336, 0.0004, 0.0562], ["Ga", 0.1681, 0.1693, 0.0561], ["Ga", 0.3329, 0.4996, 0.0567], ["Ga", 0.4997, 0.8333, 0.0573], ["Ga", 0.5001, 0.3332, 0.0568], ["Ga", 0.6664, 0.6664, 0.0573], ["Ga", 0.8332, 0.0014, 0.0568], ["Ga", 0.667, 0.1668, 0.0563], ["Ga", 0.8333, 0.4998, 0.0569], ["Ga", 0.0003, 0.8335, 0.0574], ["Ga", 0.9997, 0.3328, 0.0555], ["N", 0.0, 0.5, 0.0709], ["N", 0.1667, 0.8333, 0.0709], ["N", 0.0, 0.0, 0.0709], ["N", 0.1667, 0.3333, 0.0709], ["N", 0.3333, 0.6667, 0.0709], ["N", 0.3333, 0.1667, 0.0709], ["N", 0.5, 0.5, 0.0709], ["N", 0.6667, 0.8333, 0.0709], ["N", 0.5, 0.0, 0.0709], ["N", 0.6667, 0.3333, 0.0709], ["N", 0.8333, 0.6667, 0.0709], ["N", 0.8333, 0.1667, 0.0709], ["Ga", 0.0, 0.5, 0.1137], ["Ga", 0.1667, 0.8333, 0.1137], ["Ga", 0.0, 0.0, 0.1137], ["Ga", 0.1667, 0.3333, 0.1137], ["Ga", 0.3333, 0.6667, 0.1137], ["Ga", 0.3333, 0.1667, 0.1137], ["Ga", 0.5, 0.5, 0.1137], ["Ga", 0.6667, 0.8333, 0.1137], ["Ga", 0.5, 0.0, 0.1137], ["Ga", 0.6667, 0.3333, 0.1137], ["Ga", 0.8333, 0.6667, 0.1137], ["Ga", 0.8333, 0.1667, 0.1137], ["N", 0.1667, 0.6667, 0.1277], ["N", 0.3333, 1.0, 0.1277], ["N", 0.1667, 0.1667, 0.1277], ["N", 0.3333, 0.5, 0.1277], ["N", 0.5, 0.8333, 0.1277], ["N", 0.5, 0.3333, 0.1277], ["N", 0.6667, 0.6667, 0.1277], ["N", 0.8333, 1.0, 0.1277], ["N", 0.6667, 0.1667, 0.1277], ["N", 0.8333, 0.5, 0.1277], ["N", 0.0, 0.8333, 0.1277], ["N", 1.0, 0.3333, 0.1277], ["Ga", 0.1667, 0.6667, 0.1706], ["Ga", 0.3333, 1.0, 0.1706], ["Ga", 0.1667, 0.1667, 0.1706], ["Ga", 0.3333, 0.5, 0.1706], ["Ga", 0.5, 0.8333, 0.1706], ["Ga", 0.5, 0.3333, 0.1706], ["Ga", 0.6667, 0.6667, 0.1706], ["Ga", 0.8333, 1.0, 0.1706], ["Ga", 0.6667, 0.1667, 0.1706], ["Ga", 0.8333, 0.5, 0.1706], ["Ga", 0.0, 0.8333, 0.1706], ["Ga", 1.0, 0.3333, 0.1706], ["N", 0.0, 0.5, 0.1846], ["N", 0.1667, 0.8333, 0.1846], ["N", 0.0, 0.0, 0.1846], ["N", 0.1667, 0.3333, 0.1846], ["N", 0.3333, 0.6667, 0.1846], ["N", 0.3333, 0.1667, 0.1846], ["N", 0.5, 0.5, 0.1846], ["N", 0.6667, 0.8333, 0.1846], ["N", 0.5, 0.0, 0.1846], ["N", 0.6667, 0.3333, 0.1846], ["N", 0.8333, 0.6667, 0.1846], ["N", 0.8333, 0.1667, 0.1846], ["Ga", 0.0, 0.5, 0.2275], ["Ga", 0.1667, 0.8333, 0.2275], ["Ga", 0.0, 0.0, 0.2275], ["Ga", 0.1667, 0.3333, 0.2275], ["Ga", 0.3333, 0.6667, 0.2275], ["Ga", 0.3333, 0.1667, 0.2275], ["Ga", 0.5, 0.5, 0.2275], ["Ga", 0.6667, 0.8333, 0.2275], ["Ga", 0.5, 0.0, 0.2275], ["Ga", 0.6667, 0.3333, 0.2275], ["Ga", 0.8333, 0.6667, 0.2275], ["Ga", 0.8333, 0.1667, 0.2275], ["N", 0.1667, 0.6667, 0.2415], ["N", 0.3333, 1.0, 0.2415], ["N", 0.1667, 0.1667, 0.2415], ["N", 0.3333, 0.5, 0.2415], ["N", 0.5, 0.8333, 0.2415], ["N", 0.5, 0.3333, 0.2415], ["N", 0.6667, 0.6667, 0.2415], ["N", 0.8333, 1.0, 0.2415], ["N", 0.6667, 0.1667, 0.2415], ["N", 0.8333, 0.5, 0.2415], ["N", 0.0, 0.8333, 0.2415], ["N", 1.0, 0.3333, 0.2415], ["H", 0.3333, 1.0, 0.2638], ["H", 0.1667, 0.1667, 0.2638], ["H", 0.3333, 0.5, 0.2638], ["H", 0.5, 0.8333, 0.2638], ["H", 0.6667, 0.6667, 0.2638], ["H", 0.6667, 0.1667, 0.2638], ["H", 0.8333, 0.5, 0.2638], ["H", 0.0, 0.8333, 0.2638], ["H", 1.0, 0.3333, 0.2638], ["Ti", 0.9665, 0.3057, 0.786], ["Ti", 0.6717, 0.6035, 0.77], ["O", 0.0801, 0.936, 0.7653], ["O", 0.4188, 0.6361, 0.7033], ["Ti", 0.6475, 0.9607, 0.9391], ["Ti", 0.853, 0.4687, 0.751], ["O", 0.3009, 0.3672, 0.8575], ["O", 0.1837, 0.8564, 0.6547], ["O", 0.1393, 0.7901, 0.9617], ["Ti", 0.3096, 0.7018, 0.7377], ["O", 0.7063, 0.5342, 0.8051], ["Ti", 0.2631, 0.5526, 0.9352], ["O", 0.0831, 0.7433, 0.8062], ["O", 0.5118, 0.3776, 0.9048], ["O", 0.0316, 0.7817, 0.7059], ["O", 0.6093, 0.9503, 0.8083], ["O", 0.1238, 0.4848, 0.7001], ["O", 0.3626, 0.681, 0.9609], ["Ti", 0.5872, 0.3226, 0.8775], ["O", 0.9412, 0.2332, 0.8231], ["Al", 0.2935, 0.4395, 0.7866], ["O", 0.1098, 0.0569, 0.8517], ["O", 0.5595, 0.8794, 0.9046], ["O", 0.4318, 0.2094, 0.8565], ["O", 0.5004, 0.1502, 0.6968], ["O", 0.876, 0.6462, 0.7596], ["O", 0.2713, 0.3648, 0.7047], ["O", 0.1428, 0.4724, 0.7985], ["O", 0.9556, 0.4653, 0.6538], ["Ti", 0.9984, 0.672, 0.9408], ["O", 0.8323, 0.674, 0.6593], ["O", 0.2445, 0.0399, 0.8111], ["O", 0.964, 0.3782, 0.7434], ["O", 0.0593, 0.7895, 0.8629], ["Ti", 0.8195, 0.0121, 0.709], ["O", 0.3529, 0.1676, 0.7529], ["O", 0.6623, 0.3371, 0.9589], ["O", 0.2027, 0.0577, 0.6984], ["O", 0.6986, 0.4937, 0.8558], ["Ti", 0.806, 0.3167, 0.9337], ["O", 0.8377, 0.8683, 0.7], ["O", 0.6708, 0.3662, 0.7536], ["Ti", 0.2741, 0.2018, 0.8405], ["O", 0.7753, 0.1281, 0.6501], ["O", 0.9782, 0.8188, 0.9176], ["Ti", 0.8711, 0.8662, 0.9418], ["O", 0.7715, 0.169, 0.784], ["O", 0.9018, 0.5712, 0.9014], ["O", 0.5438, 0.0743, 0.7499], ["O", 0.3274, 0.8191, 0.7066], ["Ti", 0.8466, 0.702, 0.6975], ["Ti", 0.152, 0.1669, 0.6779], ["Al", 0.0558, 0.7674, 0.7686], ["O", 0.9596, 0.5216, 0.846], ["O", 0.8503, 0.6912, 0.9612], ["Al", 0.2669, 0.4979, 0.6781], ["O", 0.1769, 0.3974, 0.9577], ["O", 0.9405, 0.488, 0.9581], ["O", 0.5577, 0.7208, 0.8495], ["O", 0.4605, 0.7911, 0.7647], ["Ti", 0.4595, 0.5042, 0.7251], ["O", 0.7011, 0.2599, 0.8378], ["O", 0.6097, 0.7933, 0.6527], ["Ti", 0.7073, 0.6733, 0.8335], ["O", 0.3624, 0.5596, 0.901], ["O", 0.7944, 0.2437, 0.6995], ["Ti", 0.0707, 0.8897, 0.8323], ["O", 0.0812, 0.2474, 0.7648], ["O", 0.4864, 0.9585, 0.6536], ["O", 0.6529, 0.7234, 0.7936], ["O", 0.8566, 0.518, 0.7093], ["O", 0.5023, 0.3693, 0.7106], ["O", 0.8972, 0.4467, 0.7918], ["Ti", 0.6313, 0.9965, 0.767], ["Ti", 0.7532, 0.1266, 0.8272], ["O", 0.5256, 0.9791, 0.9605], ["Ti", 0.6488, 0.1251, 0.6749], ["Ti", 0.4784, 0.7505, 0.8078], ["Ti", 0.4884, 0.8072, 0.6749], ["O", 0.5067, 0.4923, 0.9613], ["O", 0.2634, 0.2752, 0.8016], ["Ti", 0.7937, 0.4421, 0.8264], ["O", 0.3245, 0.6471, 0.654], ["O", 0.947, 0.3536, 0.9045], ["Ti", 0.3529, 0.5452, 0.8619], ["O", 0.2792, 0.5053, 0.7495], ["O", 0.6907, 0.8449, 0.9614], ["O", 0.6289, 0.2793, 0.6521], ["O", 0.0107, 0.1724, 0.7059], ["O", 0.9939, 0.0048, 0.9622], ["O", 0.3576, 0.1942, 0.9593], ["O", 0.8083, 0.9451, 0.9133], ["Ti", 0.4947, 0.3096, 0.6716], ["O", 0.3972, 0.5593, 0.8138], ["O", 0.3263, 0.1954, 0.653], ["Ti", 0.2066, 0.8938, 0.6919], ["Ti", 0.6875, 0.8697, 0.8809], ["Ti", 0.9325, 0.4228, 0.691], ["Ti", 0.1117, 0.3409, 0.7292], ["Ti", 0.1339, 0.6085, 0.8208], ["O", 0.7953, 0.1644, 0.954], ["Ti", 0.0304, 0.5167, 0.8872], ["O", 0.6589, 0.6267, 0.7275], ["O", 0.7678, 0.7421, 0.8742], ["O", 0.3204, 0.7472, 0.8184], ["Ti", 0.5035, 0.3462, 0.9446], ["O", 0.0278, 0.0508, 0.6528], ["O", 0.7685, 0.9855, 0.7465], ["Al", 0.9106, 0.723, 0.8854], ["O", 0.4765, 0.4784, 0.765], ["O", 0.1888, 0.5583, 0.8584], ["O", 0.1607, 0.7008, 0.753], ["O", 0.185, 0.3466, 0.6541], ["Ti", 0.2104, 0.107, 0.7778], ["O", 0.1461, 0.6182, 0.9178], ["O", 0.6764, 0.2609, 0.9043], ["O", 0.5207, 0.4685, 0.6543], ["Ti", 0.5143, 0.2132, 0.7346], ["O", 0.7493, 0.0181, 0.8578], ["O", 0.6346, 0.9639, 0.6969], ["O", 0.8796, 0.8065, 0.8237]]}, "structure_after_r2scan": {"lattice_angstrom": [[9.567, 5.524, 0.0], [-9.567, 5.524, 0.0], [0.0, 0.0, 45.674]], "sites_fractional": [["Ga", 0.9963, 0.4994, 0.6128], ["Ga", 0.1695, 0.8374, 0.6151], ["Ga", 0.9987, 0.0022, 0.6147], ["Ga", 0.1678, 0.3331, 0.6136], ["Ga", 0.3298, 0.6621, 0.6135], ["Ga", 0.329, 0.167, 0.6125], ["Ga", 0.502, 0.4989, 0.6147], ["Ga", 0.6612, 0.8276, 0.6141], ["Ga", 0.4977, 0.994, 0.6134], ["Ga", 0.6623, 0.3273, 0.6135], ["Ga", 0.8361, 0.6674, 0.6163], ["Ga", 0.833, 0.1711, 0.6167], ["N", 0.1644, 0.6677, 0.6008], ["N", 0.3353, 0.0024, 0.6001], ["N", 0.1632, 0.1658, 0.599], ["N", 0.3359, 0.4993, 0.5999], ["N", 0.4957, 0.8279, 0.5992], ["N", 0.4987, 0.3317, 0.5994], ["N", 0.6698, 0.6654, 0.6009], ["N", 0.8286, 0.0003, 0.6023], ["N", 0.6656, 0.1626, 0.6002], ["N", 0.8279, 0.498, 0.6005], ["N", 0.0012, 0.8354, 0.6014], ["N", 0.999, 0.3326, 0.6006], ["Ga", 0.1667, 0.6673, 0.5576], ["Ga", 0.3339, 0.0005, 0.5574], ["Ga", 0.1661, 0.1666, 0.557], ["Ga", 0.3342, 0.4999, 0.5574], ["Ga", 0.4995, 0.8326, 0.5571], ["Ga", 0.5, 0.3334, 0.5572], ["Ga", 0.6673, 0.6662, 0.558], ["Ga", 0.8326, 0.0006, 0.5584], ["Ga", 0.6669, 0.1661, 0.5576], ["Ga", 0.832, 0.5001, 0.5577], ["Ga", 0.0001, 0.8336, 0.5582], ["Ga", 0.9995, 0.3325, 0.5577], ["N", 0.0, 0.5, 0.5434], ["N", 0.1667, 0.8333, 0.5434], ["N", 0.0, 0.0, 0.5434], ["N", 0.1667, 0.3333, 0.5434], ["N", 0.3333, 0.6667, 0.5434], ["N", 0.3333, 0.1667, 0.5434], ["N", 0.5, 0.5, 0.5434], ["N", 0.6667, 0.8333, 0.5434], ["N", 0.5, 0.0, 0.5434], ["N", 0.6667, 0.3333, 0.5434], ["N", 0.8333, 0.6667, 0.5434], ["N", 0.8333, 0.1667, 0.5434], ["Ga", 0.0, 0.5, 0.5006], ["Ga", 0.1667, 0.8333, 0.5006], ["Ga", 0.0, 0.0, 0.5006], ["Ga", 0.1667, 0.3333, 0.5006], ["Ga", 0.3333, 0.6667, 0.5006], ["Ga", 0.3333, 0.1667, 0.5006], ["Ga", 0.5, 0.5, 0.5006], ["Ga", 0.6667, 0.8333, 0.5006], ["Ga", 0.5, 0.0, 0.5006], ["Ga", 0.6667, 0.3333, 0.5006], ["Ga", 0.8333, 0.6667, 0.5006], ["Ga", 0.8333, 0.1667, 0.5006], ["N", 0.1667, 0.6667, 0.4866], ["N", 0.3333, 1.0, 0.4866], ["N", 0.1667, 0.1667, 0.4866], ["N", 0.3333, 0.5, 0.4866], ["N", 0.5, 0.8333, 0.4866], ["N", 0.5, 0.3333, 0.4866], ["N", 0.6667, 0.6667, 0.4866], ["N", 0.8333, 1.0, 0.4866], ["N", 0.6667, 0.1667, 0.4866], ["N", 0.8333, 0.5, 0.4866], ["N", 0.0, 0.8333, 0.4866], ["N", 1.0, 0.3333, 0.4866], ["Ga", 0.1667, 0.6667, 0.4437], ["Ga", 0.3333, 1.0, 0.4437], ["Ga", 0.1667, 0.1667, 0.4437], ["Ga", 0.3333, 0.5, 0.4437], ["Ga", 0.5, 0.8333, 0.4437], ["Ga", 0.5, 0.3333, 0.4437], ["Ga", 0.6667, 0.6667, 0.4437], ["Ga", 0.8333, 1.0, 0.4437], ["Ga", 0.6667, 0.1667, 0.4437], ["Ga", 0.8333, 0.5, 0.4437], ["Ga", 0.0, 0.8333, 0.4437], ["Ga", 1.0, 0.3333, 0.4437], ["N", 0.0, 0.5, 0.4297], ["N", 0.1667, 0.8333, 0.4297], ["N", 0.0, 0.0, 0.4297], ["N", 0.1667, 0.3333, 0.4297], ["N", 0.3333, 0.6667, 0.4297], ["N", 0.3333, 0.1667, 0.4297], ["N", 0.5, 0.5, 0.4297], ["N", 0.6667, 0.8333, 0.4297], ["N", 0.5, 0.0, 0.4297], ["N", 0.6667, 0.3333, 0.4297], ["N", 0.8333, 0.6667, 0.4297], ["N", 0.8333, 0.1667, 0.4297], ["Ga", 0.0, 0.5, 0.3868], ["Ga", 0.1667, 0.8333, 0.3868], ["Ga", 0.0, 0.0, 0.3868], ["Ga", 0.1667, 0.3333, 0.3868], ["Ga", 0.3333, 0.6667, 0.3868], ["Ga", 0.3333, 0.1667, 0.3868], ["Ga", 0.5, 0.5, 0.3868], ["Ga", 0.6667, 0.8333, 0.3868], ["Ga", 0.5, 0.0, 0.3868], ["Ga", 0.6667, 0.3333, 0.3868], ["Ga", 0.8333, 0.6667, 0.3868], ["Ga", 0.8333, 0.1667, 0.3868], ["N", 0.1667, 0.6667, 0.3728], ["N", 0.3333, 1.0, 0.3728], ["N", 0.1667, 0.1667, 0.3728], ["N", 0.3333, 0.5, 0.3728], ["N", 0.5, 0.8333, 0.3728], ["N", 0.5, 0.3333, 0.3728], ["N", 0.6667, 0.6667, 0.3728], ["N", 0.8333, 1.0, 0.3728], ["N", 0.6667, 0.1667, 0.3728], ["N", 0.8333, 0.5, 0.3728], ["N", 0.0, 0.8333, 0.3728], ["N", 1.0, 0.3333, 0.3728], ["H", 0.3333, 1.0, 0.3505], ["H", 0.1667, 0.1667, 0.3505], ["H", 0.3333, 0.5, 0.3505], ["H", 0.5, 0.8333, 0.3505], ["H", 0.6667, 0.6667, 0.3505], ["H", 0.6667, 0.1667, 0.3505], ["H", 0.8333, 0.5, 0.3505], ["H", 0.0, 0.8333, 0.3505], ["H", 1.0, 0.3333, 0.3505], ["Ga", 0.996, 0.4981, 0.999], ["Ga", 0.1666, 0.831, 0.001], ["Ga", 0.0038, 0.0042, 0.002], ["Ga", 0.1707, 0.3417, 0.997], ["Ga", 0.3375, 0.6682, 0.0006], ["Ga", 0.3356, 0.1685, 0.9992], ["Ga", 0.5014, 0.501, 0.001], ["Ga", 0.6677, 0.833, 0.0019], ["Ga", 0.5021, 0.9981, 0.9991], ["Ga", 0.6685, 0.3354, 0.0008], ["Ga", 0.835, 0.6686, 0.0012], ["Ga", 0.8307, 0.1658, 0.9979], ["N", 0.1659, 0.6617, 0.0138], ["N", 0.3351, 0.9996, 0.0127], ["N", 0.171, 0.1744, 0.0128], ["N", 0.3352, 0.5009, 0.0143], ["N", 0.5021, 0.8341, 0.015], ["N", 0.502, 0.3334, 0.0148], ["N", 0.6685, 0.6675, 0.0147], ["N", 0.8348, 0.0044, 0.0141], ["N", 0.6673, 0.1671, 0.0134], ["N", 0.834, 0.5018, 0.0146], ["N", 0.0028, 0.8361, 0.0151], ["N", 0.998, 0.3317, 0.012], ["Ga", 0.1663, 0.6653, 0.0566], ["Ga", 0.3341, 0.0003, 0.0562], ["Ga", 0.1682, 0.1691, 0.0561], ["Ga", 0.3332, 0.4997, 0.0567], ["Ga", 0.5, 0.8334, 0.0571], ["Ga", 0.5004, 0.3333, 0.0569], ["Ga", 0.6668, 0.6664, 0.0572], ["Ga", 0.8335, 0.0014, 0.0568], ["Ga", 0.6669, 0.1665, 0.0564], ["Ga", 0.8335, 0.5002, 0.057], ["Ga", 0.0003, 0.8335, 0.0573], ["Ga", 0.9998, 0.3328, 0.0557], ["N", 0.0, 0.5, 0.0709], ["N", 0.1667, 0.8333, 0.0709], ["N", 0.0, 0.0, 0.0709], ["N", 0.1667, 0.3333, 0.0709], ["N", 0.3333, 0.6667, 0.0709], ["N", 0.3333, 0.1667, 0.0709], ["N", 0.5, 0.5, 0.0709], ["N", 0.6667, 0.8333, 0.0709], ["N", 0.5, 0.0, 0.0709], ["N", 0.6667, 0.3333, 0.0709], ["N", 0.8333, 0.6667, 0.0709], ["N", 0.8333, 0.1667, 0.0709], ["Ga", 0.0, 0.5, 0.1137], ["Ga", 0.1667, 0.8333, 0.1137], ["Ga", 0.0, 0.0, 0.1137], ["Ga", 0.1667, 0.3333, 0.1137], ["Ga", 0.3333, 0.6667, 0.1137], ["Ga", 0.3333, 0.1667, 0.1137], ["Ga", 0.5, 0.5, 0.1137], ["Ga", 0.6667, 0.8333, 0.1137], ["Ga", 0.5, 0.0, 0.1137], ["Ga", 0.6667, 0.3333, 0.1137], ["Ga", 0.8333, 0.6667, 0.1137], ["Ga", 0.8333, 0.1667, 0.1137], ["N", 0.1667, 0.6667, 0.1277], ["N", 0.3333, 1.0, 0.1277], ["N", 0.1667, 0.1667, 0.1277], ["N", 0.3333, 0.5, 0.1277], ["N", 0.5, 0.8333, 0.1277], ["N", 0.5, 0.3333, 0.1277], ["N", 0.6667, 0.6667, 0.1277], ["N", 0.8333, 1.0, 0.1277], ["N", 0.6667, 0.1667, 0.1277], ["N", 0.8333, 0.5, 0.1277], ["N", 0.0, 0.8333, 0.1277], ["N", 1.0, 0.3333, 0.1277], ["Ga", 0.1667, 0.6667, 0.1706], ["Ga", 0.3333, 1.0, 0.1706], ["Ga", 0.1667, 0.1667, 0.1706], ["Ga", 0.3333, 0.5, 0.1706], ["Ga", 0.5, 0.8333, 0.1706], ["Ga", 0.5, 0.3333, 0.1706], ["Ga", 0.6667, 0.6667, 0.1706], ["Ga", 0.8333, 1.0, 0.1706], ["Ga", 0.6667, 0.1667, 0.1706], ["Ga", 0.8333, 0.5, 0.1706], ["Ga", 0.0, 0.8333, 0.1706], ["Ga", 1.0, 0.3333, 0.1706], ["N", 0.0, 0.5, 0.1846], ["N", 0.1667, 0.8333, 0.1846], ["N", 0.0, 0.0, 0.1846], ["N", 0.1667, 0.3333, 0.1846], ["N", 0.3333, 0.6667, 0.1846], ["N", 0.3333, 0.1667, 0.1846], ["N", 0.5, 0.5, 0.1846], ["N", 0.6667, 0.8333, 0.1846], ["N", 0.5, 0.0, 0.1846], ["N", 0.6667, 0.3333, 0.1846], ["N", 0.8333, 0.6667, 0.1846], ["N", 0.8333, 0.1667, 0.1846], ["Ga", 0.0, 0.5, 0.2275], ["Ga", 0.1667, 0.8333, 0.2275], ["Ga", 0.0, 0.0, 0.2275], ["Ga", 0.1667, 0.3333, 0.2275], ["Ga", 0.3333, 0.6667, 0.2275], ["Ga", 0.3333, 0.1667, 0.2275], ["Ga", 0.5, 0.5, 0.2275], ["Ga", 0.6667, 0.8333, 0.2275], ["Ga", 0.5, 0.0, 0.2275], ["Ga", 0.6667, 0.3333, 0.2275], ["Ga", 0.8333, 0.6667, 0.2275], ["Ga", 0.8333, 0.1667, 0.2275], ["N", 0.1667, 0.6667, 0.2415], ["N", 0.3333, 1.0, 0.2415], ["N", 0.1667, 0.1667, 0.2415], ["N", 0.3333, 0.5, 0.2415], ["N", 0.5, 0.8333, 0.2415], ["N", 0.5, 0.3333, 0.2415], ["N", 0.6667, 0.6667, 0.2415], ["N", 0.8333, 1.0, 0.2415], ["N", 0.6667, 0.1667, 0.2415], ["N", 0.8333, 0.5, 0.2415], ["N", 0.0, 0.8333, 0.2415], ["N", 1.0, 0.3333, 0.2415], ["H", 0.3333, 1.0, 0.2638], ["H", 0.1667, 0.1667, 0.2638], ["H", 0.3333, 0.5, 0.2638], ["H", 0.5, 0.8333, 0.2638], ["H", 0.6667, 0.6667, 0.2638], ["H", 0.6667, 0.1667, 0.2638], ["H", 0.8333, 0.5, 0.2638], ["H", 0.0, 0.8333, 0.2638], ["H", 1.0, 0.3333, 0.2638], ["Ti", 0.9599, 0.2969, 0.7864], ["Ti", 0.6369, 0.5498, 0.7703], ["O", 0.0857, 0.9214, 0.7692], ["O", 0.4094, 0.6211, 0.7024], ["Ti", 0.6528, 0.9556, 0.9385], ["Ti", 0.8418, 0.45, 0.7477], ["O", 0.2977, 0.3469, 0.8587], ["O", 0.2152, 0.8785, 0.654], ["O", 0.1443, 0.7888, 0.9619], ["Ti", 0.3216, 0.698, 0.7374], ["O", 0.7099, 0.5127, 0.8055], ["Ti", 0.2662, 0.5479, 0.9353], ["O", 0.0822, 0.722, 0.8058], ["O", 0.5141, 0.3686, 0.9047], ["O", 0.0785, 0.7863, 0.7046], ["O", 0.6149, 0.9262, 0.8084], ["O", 0.0992, 0.4548, 0.6971], ["O", 0.365, 0.6778, 0.9608], ["Ti", 0.586, 0.3052, 0.8783], ["O", 0.9426, 0.2238, 0.8235], ["Al", 0.2711, 0.4079, 0.7857], ["O", 0.1044, 0.0353, 0.8504], ["O", 0.5618, 0.8658, 0.9049], ["O", 0.4296, 0.1901, 0.858], ["O", 0.4639, 0.1064, 0.6956], ["O", 0.886, 0.6288, 0.7565], ["O", 0.257, 0.3503, 0.704], ["O", 0.132, 0.4673, 0.7986], ["O", 0.9689, 0.4889, 0.6525], ["Ti", 0.0083, 0.6689, 0.9402], ["O", 0.8673, 0.6811, 0.6563], ["O", 0.2611, 0.017, 0.8138], ["O", 0.9531, 0.3564, 0.7429], ["O", 0.0621, 0.7732, 0.8622], ["Ti", 0.8244, 0.9764, 0.7108], ["O", 0.3699, 0.1409, 0.7536], ["O", 0.6676, 0.3357, 0.9596], ["O", 0.1974, 0.0564, 0.6993], ["O", 0.6969, 0.4693, 0.8561], ["Ti", 0.8094, 0.3128, 0.9346], ["O", 0.8465, 0.8321, 0.7037], ["O", 0.657, 0.371, 0.7531], ["Ti", 0.2724, 0.1826, 0.8418], ["O", 0.817, 0.2037, 0.6575], ["O", 0.9852, 0.812, 0.917], ["Ti", 0.8776, 0.86, 0.9415], ["O", 0.7746, 0.1445, 0.7841], ["O", 0.9043, 0.5621, 0.9014], ["O", 0.5577, 0.062, 0.7492], ["O", 0.3528, 0.8213, 0.7059], ["Ti", 0.8994, 0.6993, 0.6942], ["Ti", 0.1479, 0.1609, 0.6782], ["Al", 0.0598, 0.7504, 0.7681], ["O", 0.9596, 0.5015, 0.8456], ["O", 0.8552, 0.6879, 0.9608], ["Al", 0.2577, 0.4905, 0.6773], ["O", 0.1795, 0.3949, 0.9581], ["O", 0.9458, 0.4861, 0.9586], ["O", 0.5497, 0.6943, 0.8499], ["O", 0.4662, 0.776, 0.7654], ["Ti", 0.4396, 0.4831, 0.7258], ["O", 0.6983, 0.2338, 0.8379], ["O", 0.613, 0.7843, 0.653], ["Ti", 0.7099, 0.6511, 0.8325], ["O", 0.3642, 0.5462, 0.9016], ["O", 0.7295, 0.2506, 0.7069], ["Ti", 0.0726, 0.8711, 0.8311], ["O", 0.099, 0.2625, 0.7668], ["O", 0.5066, 0.9611, 0.6534], ["O", 0.6343, 0.6808, 0.7954], ["O", 0.8678, 0.5126, 0.7056], ["O", 0.4909, 0.3506, 0.7101], ["O", 0.874, 0.4155, 0.7895], ["Ti", 0.6337, 0.9725, 0.7674], ["Ti", 0.7552, 0.1058, 0.827], ["O", 0.5331, 0.9758, 0.9602], ["Ti", 0.6431, 0.1219, 0.6783], ["Ti", 0.477, 0.725, 0.8088], ["Ti", 0.4904, 0.7977, 0.675], ["O", 0.5113, 0.4885, 0.9612], ["O", 0.2583, 0.245, 0.8028], ["Ti", 0.7922, 0.4176, 0.8265], ["O", 0.3246, 0.6464, 0.654], ["O", 0.9518, 0.3471, 0.9059], ["Ti", 0.3527, 0.5272, 0.8626], ["O", 0.2752, 0.5006, 0.7482], ["O", 0.6985, 0.8445, 0.9616], ["O", 0.6219, 0.2804, 0.6534], ["O", 0.9965, 0.1536, 0.7079], ["O", 0.9989, 0.9999, 0.9618], ["O", 0.3642, 0.1907, 0.9596], ["O", 0.8102, 0.9305, 0.9125], ["Ti", 0.4874, 0.3126, 0.6708], ["O", 0.3753, 0.5321, 0.8133], ["O", 0.3187, 0.1918, 0.653], ["Ti", 0.2524, 0.9224, 0.6907], ["Ti", 0.6856, 0.8488, 0.8808], ["Ti", 0.9136, 0.3927, 0.6842], ["Ti", 0.0994, 0.3287, 0.7288], ["Ti", 0.1433, 0.6033, 0.8226], ["O", 0.8021, 0.1632, 0.9548], ["Ti", 0.0318, 0.5063, 0.8873], ["O", 0.625, 0.6058, 0.7329], ["O", 0.7676, 0.7239, 0.8738], ["O", 0.3295, 0.7398, 0.8209], ["Ti", 0.509, 0.3425, 0.9445], ["O", 0.0162, 0.0415, 0.6541], ["O", 0.7672, 0.9527, 0.7477], ["Al", 0.9147, 0.7139, 0.8851], ["O", 0.4429, 0.434, 0.7659], ["O", 0.1909, 0.5454, 0.8601], ["O", 0.1776, 0.702, 0.7527], ["O", 0.1808, 0.3419, 0.6534], ["Ti", 0.2333, 0.0847, 0.7805], ["O", 0.1484, 0.6133, 0.9181], ["O", 0.6774, 0.2476, 0.9056], ["O", 0.5118, 0.4705, 0.6546], ["Ti", 0.5261, 0.1953, 0.7325], ["O", 0.7514, 0.996, 0.8576], ["O", 0.6595, 0.9666, 0.6954], ["O", 0.8803, 0.7858, 0.8228]]}, "definitions": "The barrier for holes is the channel's valence edge less the insulator's, and that for electrons is the insulator's conduction edge less the channel's. By our own rule, the glass's valence edge passes over one filled level for every 20 anions, which in oxides usually puts it 0.2 to 0.7 eV under the highest, and with nitrogen can put it further. Its conduction edge passes over up to as many empty levels that are spread over fewer than ten atoms.", "run_times": ["r²SCAN and HSE06 on the channel's crystal (4 atoms): 11 s on 16 vCPUs (Intel Xeon).", "melt, quench and vibrations of the glass with PET-MAD, 6 runs (106 atoms): 2,330 to 3,290 s each on 4 vCPUs (AMD EPYC).", "r²SCAN relaxation of the glass in the DFT code, 6 runs (106 atoms): 191 to 702 s each on 16 vCPUs (AMD EPYC, Intel Xeon).", "levels of the glass in the DFT code, once with HSE06 and twice with dielectric-dependent PBE0, 6 runs (106 atoms): 245 to 395 s each on 16 vCPUs (AMD EPYC).", "melt and quench of the insulator on the channel with PET-MAD, 10 runs (289 atoms): 728 to 3,036 s each on 16 vCPUs (AMD EPYC, Intel Xeon).", "r²SCAN relaxation of the stack in the DFT code, 10 runs (379 atoms): 353 to 737 s each on 16 vCPUs (AMD EPYC, Intel Xeon)."]}